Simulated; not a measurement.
{"series": "on bare Ta(110): a precursor of Al dissociates at its bond to Me", "what_changes": "the rest of the precursor", "about": "These values are gathered from the members' own records, and the series may have further members that aren't given here. A pair of members is compared in the methods that have both. The methods disagree on it if two put it in opposite orders, each by more than any stated margin, and it's otherwise too close to tell if one is within that margin. Signs are counted likewise. A percentage is null where the mean size is within the margin. Agreement between methods doesn't show that they're right.", "quantities": [{"quantity": "the barrier from the lowest earlier minimum on the surface to the saddle, in eV", "methods_and_checks": ["Plane-wave PAW DFT on slabs in the DFT code, with no zero-point terms. A learned potential proposed the structures, r²SCAN+rVV10 converged them, and any other method is a single point on those. This sort of step missed our check against measurements. Against 10 barriers from the gas to the dissociation of H₂, CH₄ and NH₃ on elemental metals, derived from experiments, r²SCAN+rVV10 was off by 0.34 eV on average (55% of their mean size), and too low in 9. Of 24 differences over 0.3 eV between those cases, r²SCAN+rVV10 had the right sign in 24, and was off by 0.26 eV (35%) on average. Most of the references are for a rigid face, where ours relaxes. That of H₂ on Ru is on the way in from the gas, where ours is a later saddle. No precursor was checked. RPBE has no dispersion term, so can put a state that dispersion binds, as it does a large adsorbed molecule, far too high. The methods' agreement is therefore also counted without it."], "members": [{"member": "AlMe₂(OiPr) monomer", "note": "Its own record lists a doubt. Its saddle is very loose, or another motion's.", "r²SCAN+rVV10": 0.07, "rev-vdW-DF2": 0.08, "RPBE": 0.11}, {"member": "AlMe₃ monomer", "note": "Its own record lists a doubt. Its saddle is very loose, or another motion's.", "r²SCAN+rVV10": 0.08, "rev-vdW-DF2": 0.1, "RPBE": 0.16}], "agreement": {"margin": 0.03, "all methods but RPBE": {"on_each_member's_sign": {"agree": 2, "disagree": 0}, "on_each_pair's_order": {"agree": 0, "disagree": 0, "too_close_to_tell": 1}}, "all methods": {"on_each_member's_sign": {"agree": 2, "disagree": 0}, "on_each_pair's_order": {"agree": 0, "disagree": 0, "too_close_to_tell": 1}}, "rev-vdW-DF2 against r²SCAN+rVV10": {"on_each_member's_sign": {"agree": 2, "disagree": 0}, "on_each_pair's_order": {"agree": 0, "disagree": 0, "too_close_to_tell": 1}, "mean_difference": 0.015, "mean_absolute_difference_as_percent_of_the_mean_size": 20.0, "mean_absolute_difference_in_changes_between_members_as_percent_of_their_mean_size": null}, "RPBE against r²SCAN+rVV10": {"on_each_member's_sign": {"agree": 2, "disagree": 0}, "on_each_pair's_order": {"agree": 0, "disagree": 0, "too_close_to_tell": 1}, "mean_difference": 0.06, "mean_absolute_difference_as_percent_of_the_mean_size": 80.0, "mean_absolute_difference_in_changes_between_members_as_percent_of_their_mean_size": null}}}, {"quantity": "the largest rise on the whole way from the reactants to the products, any desorption included, in eV", "methods_and_checks": ["Plane-wave PAW DFT on slabs in the DFT code, with no zero-point terms. A learned potential proposed the structures, r²SCAN+rVV10 converged them, and any other method is a single point on those. This sort of step missed our check against measurements. Against 10 barriers from the gas to the dissociation of H₂, CH₄ and NH₃ on elemental metals, derived from experiments, r²SCAN+rVV10 was off by 0.34 eV on average (55% of their mean size), and too low in 9. Of 24 differences over 0.3 eV between those cases, r²SCAN+rVV10 had the right sign in 24, and was off by 0.26 eV (35%) on average. Most of the references are for a rigid face, where ours relaxes. That of H₂ on Ru is on the way in from the gas, where ours is a later saddle. No precursor was checked. RPBE has no dispersion term, so can put a state that dispersion binds, as it does a large adsorbed molecule, far too high. The methods' agreement is therefore also counted without it."], "members": [{"member": "AlMe₂(OiPr) monomer", "note": "Its own record lists a doubt. Its saddle is very loose, or another motion's.", "r²SCAN+rVV10": 0.07, "rev-vdW-DF2": 0.08, "RPBE": 0.11}, {"member": "AlMe₃ monomer", "note": "Its own record lists a doubt. Its saddle is very loose, or another motion's.", "r²SCAN+rVV10": 0.08, "rev-vdW-DF2": 0.1, "RPBE": 0.16}], "agreement": {"margin": 0.03, "all methods but RPBE": {"on_each_member's_sign": {"agree": 2, "disagree": 0}, "on_each_pair's_order": {"agree": 0, "disagree": 0, "too_close_to_tell": 1}}, "all methods": {"on_each_member's_sign": {"agree": 2, "disagree": 0}, "on_each_pair's_order": {"agree": 0, "disagree": 0, "too_close_to_tell": 1}}, "rev-vdW-DF2 against r²SCAN+rVV10": {"on_each_member's_sign": {"agree": 2, "disagree": 0}, "on_each_pair's_order": {"agree": 0, "disagree": 0, "too_close_to_tell": 1}, "mean_difference": 0.015, "mean_absolute_difference_as_percent_of_the_mean_size": 20.0, "mean_absolute_difference_in_changes_between_members_as_percent_of_their_mean_size": null}, "RPBE against r²SCAN+rVV10": {"on_each_member's_sign": {"agree": 2, "disagree": 0}, "on_each_pair's_order": {"agree": 0, "disagree": 0, "too_close_to_tell": 1}, "mean_difference": 0.06, "mean_absolute_difference_as_percent_of_the_mean_size": 80.0, "mean_absolute_difference_in_changes_between_members_as_percent_of_their_mean_size": null}}}, {"quantity": "the saddle's energy from the gas, in eV", "methods_and_checks": ["Plane-wave PAW DFT on slabs in the DFT code, with no zero-point terms. A learned potential proposed the structures, r²SCAN+rVV10 converged them, and any other method is a single point on those. This sort of step missed our check against measurements. Against 10 barriers from the gas to the dissociation of H₂, CH₄ and NH₃ on elemental metals, derived from experiments, r²SCAN+rVV10 was off by 0.34 eV on average (55% of their mean size), and too low in 9. Of 24 differences over 0.3 eV between those cases, r²SCAN+rVV10 had the right sign in 24, and was off by 0.26 eV (35%) on average. Most of the references are for a rigid face, where ours relaxes. That of H₂ on Ru is on the way in from the gas, where ours is a later saddle. No precursor was checked. RPBE has no dispersion term, so can put a state that dispersion binds, as it does a large adsorbed molecule, far too high. The methods' agreement is therefore also counted without it."], "members": [{"member": "AlMe₂(OiPr) monomer", "note": "Its own record lists a doubt. Its saddle is very loose, or another motion's.", "r²SCAN+rVV10": -2.92, "rev-vdW-DF2": -2.44, "RPBE": -1.14}, {"member": "AlMe₃ monomer", "note": "Its own record lists a doubt. Its saddle is very loose, or another motion's.", "r²SCAN+rVV10": -2.06, "rev-vdW-DF2": -1.63, "RPBE": -0.62}], "agreement": {"margin": 0.03, "all methods but RPBE": {"on_each_member's_sign": {"agree": 2, "disagree": 0}, "on_each_pair's_order": {"agree": 1, "disagree": 0}}, "all methods": {"on_each_member's_sign": {"agree": 2, "disagree": 0}, "on_each_pair's_order": {"agree": 1, "disagree": 0}}, "rev-vdW-DF2 against r²SCAN+rVV10": {"on_each_member's_sign": {"agree": 2, "disagree": 0}, "on_each_pair's_order": {"agree": 1, "disagree": 0}, "mean_difference": 0.455, "mean_absolute_difference_as_percent_of_the_mean_size": 18.3, "mean_absolute_difference_in_changes_between_members_as_percent_of_their_mean_size": 5.8}, "RPBE against r²SCAN+rVV10": {"on_each_member's_sign": {"agree": 2, "disagree": 0}, "on_each_pair's_order": {"agree": 1, "disagree": 0}, "mean_difference": 1.61, "mean_absolute_difference_as_percent_of_the_mean_size": 64.7, "mean_absolute_difference_in_changes_between_members_as_percent_of_their_mean_size": 39.5}}}, {"quantity": "the adsorption energy, in eV", "methods_and_checks": ["Plane-wave PAW DFT on slabs in the DFT code, with no zero-point terms. A learned potential proposed the structures, r²SCAN+rVV10 converged them, and any other method is a single point on those. This sort of step missed our check against measurements. Against 10 barriers from the gas to the dissociation of H₂, CH₄ and NH₃ on elemental metals, derived from experiments, r²SCAN+rVV10 was off by 0.34 eV on average (55% of their mean size), and too low in 9. Of 24 differences over 0.3 eV between those cases, r²SCAN+rVV10 had the right sign in 24, and was off by 0.26 eV (35%) on average. Most of the references are for a rigid face, where ours relaxes. That of H₂ on Ru is on the way in from the gas, where ours is a later saddle. No precursor was checked. RPBE has no dispersion term, so can put a state that dispersion binds, as it does a large adsorbed molecule, far too high. The methods' agreement is therefore also counted without it."], "members": [{"member": "AlMe₂(OiPr) monomer", "note": "Its own record lists a doubt.", "r²SCAN+rVV10": -2.99, "rev-vdW-DF2": -2.52, "RPBE": -1.25}, {"member": "AlMe₃ monomer", "note": "Its own record lists a doubt.", "r²SCAN+rVV10": -2.15, "rev-vdW-DF2": -1.73, "RPBE": -0.78}], "agreement": {"margin": 0.03, "all methods but RPBE": {"on_each_member's_sign": {"agree": 2, "disagree": 0}, "on_each_pair's_order": {"agree": 1, "disagree": 0}}, "all methods": {"on_each_member's_sign": {"agree": 2, "disagree": 0}, "on_each_pair's_order": {"agree": 1, "disagree": 0}}, "rev-vdW-DF2 against r²SCAN+rVV10": {"on_each_member's_sign": {"agree": 2, "disagree": 0}, "on_each_pair's_order": {"agree": 1, "disagree": 0}, "mean_difference": 0.445, "mean_absolute_difference_as_percent_of_the_mean_size": 17.3, "mean_absolute_difference_in_changes_between_members_as_percent_of_their_mean_size": 6.0}, "RPBE against r²SCAN+rVV10": {"on_each_member's_sign": {"agree": 2, "disagree": 0}, "on_each_pair's_order": {"agree": 1, "disagree": 0}, "mean_difference": 1.56, "mean_absolute_difference_as_percent_of_the_mean_size": 60.5, "mean_absolute_difference_in_changes_between_members_as_percent_of_their_mean_size": 44.0}}}, {"quantity": "the reaction energy, in eV", "methods_and_checks": ["Plane-wave PAW DFT on slabs in the DFT code, with no zero-point terms. A learned potential proposed the structures, r²SCAN+rVV10 converged them, and any other method is a single point on those. This sort of step missed our check against measurements. Against 10 barriers from the gas to the dissociation of H₂, CH₄ and NH₃ on elemental metals, derived from experiments, r²SCAN+rVV10 was off by 0.34 eV on average (55% of their mean size), and too low in 9. Of 24 differences over 0.3 eV between those cases, r²SCAN+rVV10 had the right sign in 24, and was off by 0.26 eV (35%) on average. Most of the references are for a rigid face, where ours relaxes. That of H₂ on Ru is on the way in from the gas, where ours is a later saddle. No precursor was checked. RPBE has no dispersion term, so can put a state that dispersion binds, as it does a large adsorbed molecule, far too high. The methods' agreement is therefore also counted without it."], "members": [{"member": "AlMe₂(OiPr) monomer", "note": "Its own record lists a doubt. In RPBE another of its products lies lower.", "r²SCAN+rVV10": -3.84, "rev-vdW-DF2": -3.18, "RPBE": -1.61}, {"member": "AlMe₃ monomer", "note": "Its own record lists a doubt.", "r²SCAN+rVV10": -2.94, "rev-vdW-DF2": -2.4, "RPBE": -1.38}], "agreement": {"margin": 0.03, "all methods but RPBE": {"on_each_member's_sign": {"agree": 2, "disagree": 0}, "on_each_pair's_order": {"agree": 1, "disagree": 0}}, "all methods": {"on_each_member's_sign": {"agree": 2, "disagree": 0}, "on_each_pair's_order": {"agree": 1, "disagree": 0}}, "rev-vdW-DF2 against r²SCAN+rVV10": {"on_each_member's_sign": {"agree": 2, "disagree": 0}, "on_each_pair's_order": {"agree": 1, "disagree": 0}, "mean_difference": 0.6, "mean_absolute_difference_as_percent_of_the_mean_size": 17.7, "mean_absolute_difference_in_changes_between_members_as_percent_of_their_mean_size": 13.3}, "RPBE against r²SCAN+rVV10": {"on_each_member's_sign": {"agree": 2, "disagree": 0}, "on_each_pair's_order": {"agree": 1, "disagree": 0}, "mean_difference": 1.89, "mean_absolute_difference_as_percent_of_the_mean_size": 55.9, "mean_absolute_difference_in_changes_between_members_as_percent_of_their_mean_size": 74.4}}}]}